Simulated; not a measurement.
{"material": "amorphous As₃₃Ga₁₂Se₃₁Te₂₄", "nominal_atomic_percent": {"As": 33.0, "Ga": 12.0, "Se": 31.0, "Te": 24.0}, "how_its_cells_were_made": "A learned potential (a NEP) cooled 6 melts of about 100 atoms (starting temperature 1200 K) at 0.7 K/ps, under 0.3 GPa, and another, PET-MAD, annealed them. VASP, in r²SCAN+rVV10 without spin, then relaxed each glass's atoms and volume at 0 K. The melts were cooled under a load, which was chosen to bring six trial glasses near their measured densities. So fast a quench leaves more disorder than a real glass has, and the composition may really crystallise or unmix.", "cell": "Number 3 of 6. One cell's values scatter about the glass's.", "atoms_in_the_cell": {"As": 32, "Ga": 12, "Se": 30, "Te": 23}, "structure": {"method": "A learned potential's quench, last relaxed in r²SCAN+rVV10 by our DFT code.", "cubic_cell_side_angstrom": 14.216, "positions_angstrom": {"As": [[3.34, 9.18, 6.59], [4.43, 12.45, 6.73], [9.29, 0.22, 7.76], [14.09, 2.71, 7.06], [9.2, 5.56, 4.94], [10.28, 6.99, 12.65], [11.9, 7.79, 9.38], [12.3, 7.97, 5.54], [8.49, 12.99, 0.61], [7.77, 11.3, 2.37], [8.92, 12.68, 4.12], [11.87, 6.33, 7.35], [10.42, 11.11, 12.91], [13.17, 14.03, 9.13], [12.47, 11.28, 10.1], [11.91, 0.07, 14.06], [10.26, 3.64, 6.15], [0.74, 11.2, 6.65], [3.24, 12.0, 0.37], [9.44, 6.82, 7.1], [5.46, 2.08, 6.99], [11.96, 7.91, 0.06], [13.91, 2.01, 11.83], [1.09, 1.48, 13.84], [10.3, 10.71, 4.68], [10.0, 11.64, 10.49], [7.93, 2.41, 0.9], [10.39, 13.32, 2.2], [12.54, 13.79, 5.64], [5.44, 10.24, 7.44], [0.37, 13.66, 7.07], [5.89, 0.02, 5.54]], "Ga": [[7.2, 5.45, 13.16], [7.58, 8.45, 11.1], [13.58, 5.6, 12.09], [5.11, 5.63, 4.79], [6.27, 13.5, 9.66], [4.36, 7.22, 12.6], [10.57, 3.58, 13.29], [5.05, 4.8, 1.25], [5.16, 11.07, 12.25], [2.81, 2.15, 5.07], [1.65, 5.81, 6.39], [3.03, 3.87, 12.94]], "Se": [[12.45, 9.82, 8.21], [0.4, 4.77, 8.13], [9.4, 5.5, 0.18], [5.13, 10.6, 0.42], [2.04, 10.23, 8.42], [2.71, 4.62, 0.98], [0.89, 0.66, 10.25], [3.26, 1.44, 12.88], [10.85, 12.71, 7.07], [2.64, 11.96, 5.22], [7.63, 12.7, 7.78], [2.84, 4.62, 4.65], [6.33, 4.35, 3.18], [11.44, 4.73, 11.36], [6.95, 12.55, 11.72], [2.24, 8.09, 13.2], [12.15, 1.98, 8.29], [3.13, 1.76, 7.42], [7.78, 6.06, 10.95], [4.46, 0.87, 3.87], [5.22, 8.93, 11.0], [6.87, 0.33, 1.49], [6.1, 3.35, 13.71], [9.69, 9.79, 2.48], [5.89, 7.01, 0.28], [9.04, 1.76, 13.05], [1.04, 3.99, 11.45], [13.52, 6.16, 0.19], [4.34, 5.15, 11.41], [2.93, 11.93, 12.13]], "Te": [[0.63, 7.77, 4.96], [11.38, 0.1, 11.52], [2.25, 7.88, 1.51], [0.11, 13.27, 14.07], [8.77, 1.54, 5.41], [6.44, 1.89, 9.4], [0.65, 1.35, 3.8], [6.84, 9.42, 5.42], [3.43, 6.98, 8.08], [12.77, 11.63, 4.11], [9.0, 9.5, 9.23], [5.82, 5.69, 7.35], [8.79, 4.46, 8.17], [13.3, 3.48, 4.64], [12.81, 9.79, 12.45], [0.12, 7.54, 10.5], [1.49, 10.51, 1.77], [11.32, 6.4, 3.65], [10.55, 1.63, 2.92], [3.69, 13.0, 9.2], [8.65, 9.2, 13.44], [4.87, 8.16, 3.89], [12.39, 2.6, 0.76]]}}, "density": {"method": "The volume that VASP's r²SCAN+rVV10 gave after the learned potential's quench.", "known_error": "It was about 4% under the measured density in 32 chalcogenide glasses and films.", "g_per_cm3": 4.93}, "thermal_conductivity": {"method": "Calculated by the harmonic theory of Allen and Feldman, in r²SCAN+rVV10 without spin, by our plane-wave PAW DFT code. That relaxed the cell's atoms again at its volume, to 0.003 eV/Å, and found its force constants by perturbation theory, at 420 eV and Γ. They were interpolated to 4×4×4 wavevectors. The long-ranged forces of the Born charges are left out in this cell, where the filled and empty levels at that k-point, which may be a defect's, lie within 0.5 eV, and the levels there are smeared by 0.05 eV. A mode's diffusivity sums its couplings to the others by the heat flux, and we gave that sum's delta function a Gaussian's standard deviation of 0.38 meV, which is four spacings of the lower half of the modes. The modes have Bose–Einstein statistics, and the structure is frozen at every temperature. Anharmonicity, the long free paths of sound waves, any electrons' heat and a film's interfaces are left out.", "known_error": "It usually reads low, and it failed its check on changes. For about 35 chalcogenide glasses and films at room temperature, it gave a median of about 0.75 of the measured value, and 0.6 to 1.15 for eight in ten. Most bulk selenides read about 0.7, as did Ge₂Sb₂Te₅, the best-measured film, while one laboratory's films and two Te-rich glasses mostly read high. It followed the changes among bulk Ge–Ga–Se glasses, but among like tellurides it did worse than assuming none. Other temperatures are unchecked, and many such glasses soften or crystallise below 600 K.", "at_300_k_w_per_m_k": 0.138, "along_x_y_and_z_at_300_k_w_per_m_k": [0.155, 0.153, 0.106], "by_temperature_w_per_m_k": {"100 K": 0.126, "150 K": 0.133, "200 K": 0.136, "250 K": 0.137, "300 K": 0.138, "400 K": 0.139, "500 K": 0.139, "600 K": 0.139}}, "run_times": ["r²SCAN+rVV10 relaxation, perturbation theory and Allen–Feldman sums in our DFT code (97 atoms): 2,575 s on 16 vCPUs (AMD EPYC)."]}